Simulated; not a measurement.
{"property": "hyperfine couplings of a paramagnetic defect, as ESR and ENDOR would see them", "host": "β-Ga₂O₃", "formula": "Ga2O3", "defect": "K on a site of Ga", "symbol": "K_Ga", "charge": -1, "spin_S": "1/2", "lies_on": "site 2 of Ga's 2 kinds (6 O at a mean 2.00 Å in the crystal)", "method": "Every coupling is calculated by DFT, and not measured, in the plane-wave PAW program VASP 6.6.1 (a patched build), with the tensors as in Szász, Hornos, Marsman and Gali (Phys. Rev. B 88, 075202). Each is under its method's name: the screened hybrid HSE06; DD-PBE0, an unscreened hybrid with a share of 1/ε∞ = 0.265 of exact exchange (with ε∞ from r²SCAN in our DFT code); the meta-GGA r²SCAN; or the GGA PBEsol. With less exact exchange a trapped carrier tends to spread further. The cell has 170 sites, on r²SCAN's lattice from our DFT code, with the Γ point alone, a cutoff of 405 eV and the PAW files Ga_d_GW, K_sv and O. The starting structure and the spin came from an earlier search over sites, shapes and spins, in r²SCAN and HSE06 in our DFT code. HSE06 relaxed it at that spin, aiming at forces under 0.05 eV/Å. Each method was then made self-consistent at that one structure and spin, from HSE06's orbitals. The contact term includes VASP's perturbative term for the core's polarisation at O, which VASP finds with a GGA's potential in every method. It leaves out the frozen core's polarisation at Ga and K. The calculation is scalar-relativistic, with no spin–orbit coupling, and so has no g shift and no orbital term. It has no vibrations either. Nuclear spins, moments and abundances are from EasySpin's table, after Stone (IAEA INDC(NDS)-0658 and 0650).", "lab_check": "For nuclei other than transition-metal guests' own, the method passed its check against 73 measured couplings of 45 centres: HSE06's median error in a coupling's size was 7%, with 65 within 30%. DD-PBE0's was 7%, r²SCAN's 10% and PBEsol's 19%. HSE06's median error in 16 measured quadrupole couplings' sizes was 8%, and 58 of 71 centres had the point group of their source's model. Signs weren't checked, and many of the measured values were read from abstracts or from others' tables. Another 8 measured centres have no finished calculation.", "known_error": "In tests in HSE06 on a few centres, the largest coupling of the atom with the most spin changed by up to 7% in a cell twice as large (5 centres, in SiC, AlN, Si₃N₄ and HfO₂), by up to 3% with a higher cutoff and finer grids (9 centres), and by under 1% when relaxed further (10). In the first two of those tests, weaker couplings changed by up to 11% and 6%. All of those were at the Γ point. For five more centres in smaller cells of InGaZnO₄, In₂O₃ and ZnO, three of them at a mean-value point, the higher cutoff and finer grids changed none by over 4%. In narrower gaps the spin reaches further, and the errors are larger: for Se⁺ in Si, in PBEsol, 512 sites on a mesh changed the nearest Si's coupling by about 20%, and a weaker one by over a factor of two. Each PAW file was tested on a few small radicals or free ions, against all-electron X2C in PySCF in the same functional, with the coupling's operator by our own code. Each isotope below has VASP's error in a for the worst test with s-like spin, and for the worst with pure p or d spin, whose a comes from polarisation alone, where there was such a test. Those errors are percentages of the all-electron HSE06 value, and a positive one lies on the side away from zero. With p or d spin, much of r²SCAN's and PBEsol's difference from HSE06 in a is this error in the core's treatment, so b and the atoms' spins compare the functionals more fairly. The field gradients weren't tested in that way. Quadrupole couplings of B, Zn, Ga, Ge and In may be somewhat off. Searching 47 defects again, with three times the random moves, found a state that was over 0.1 eV lower at 5 of their 154 stable charges (3%), all in oxides.", "definitions": "Couplings are for H = S·A·I, with the state's whole spin S, and include the sign of the isotope's magnetic moment. The isotropic part a is the contact term. The axial part b is half of the dipolar principal value of largest size, so an axial tensor has a + 2b along its axis and a − b across it. At g = 2, 28.0 MHz splits a line by 1 mT. Vzz is the electric field gradient's principal value of largest size, and η is |Vxx − Vyy|/|Vzz|. In the methods other than HSE06, b and Vzz are from the principal values whose axes lie nearest to HSE06's. An atom's spin is the net spin, in electrons, of all the space that is nearer to it than to any other atom, so a vacancy's is shared among its neighbours. The parts by angular momentum are those within its PAW sphere, which misses much of a diffuse orbital and can take in some of a neighbour's. Places are in Å from the defect's middle. They and the axes are in the Cartesian frame of the primitive cell below. A small v is a vacancy.", "notes": ["In the search this charge was never the lowest, at any Fermi level in the gap, so it would be seen only out of equilibrium, as after light or irradiation."], "structure_in_HSE06": {"in_words": "One K lies 0.30 Å from a 6-fold site of Ga, with 7 O at 2.29 to 2.99 Å.", "atoms_as_element_x_y_z_spin": ["K 0.00 0.00 0.00 0.03", "O -2.29 0.05 -0.06 0.00", "O 0.66 -1.94 -1.15 0.83", "O 0.59 2.02 -1.08 0.00", "O 2.13 0.03 1.15 0.00", "O -0.13 -1.74 1.78 0.00", "O -0.14 1.79 1.76 0.01"]}, "spin_on_all_atoms_by_element": {"HSE06": {"Ga": -0.01, "K": 0.03, "O": 0.99}, "DD-PBE0": {"Ga": -0.01, "K": 0.03, "O": 0.99}, "r²SCAN": {"Ga": -0.02, "K": 0.03, "O": 0.99}, "PBEsol": {"Ga": -0.01, "K": 0.03, "O": 0.98}}, "isotopes": {"³⁹K": {"I": "3/2", "γ/2π_MHz/T": 1.989, "Q_barn": 0.0585, "natural_abundance_percent": 93.2581, "tests_on_radicals": {"with s-like spin": {"all_electron_a_in_HSE06_MHz": 217, "VASP's_error_percent": {"HSE06": -9, "r²SCAN": -9, "PBEsol": -7}}}}, "¹⁷O": {"I": "5/2", "γ/2π_MHz/T": -5.774, "Q_barn": -0.0256, "natural_abundance_percent": 0.038, "tests_on_radicals": {"with s-like spin": {"all_electron_a_in_HSE06_MHz": -275, "VASP's_error_percent": {"HSE06": 3, "r²SCAN": 15, "PBEsol": 6}}, "with pure p spin": {"all_electron_a_in_HSE06_MHz": -58.8, "VASP's_error_percent": {"HSE06": 5, "r²SCAN": 69, "PBEsol": 19}}, "VASP's_error_in_b_in_HSE06_percent": 2}}, "⁶⁹Ga": {"I": "3/2", "γ/2π_MHz/T": 10.248, "Q_barn": 0.171, "natural_abundance_percent": 60.108, "tests_on_radicals": {"with s-like spin": {"all_electron_a_in_HSE06_MHz": 1783, "VASP's_error_percent": {"HSE06": -1, "r²SCAN": -3, "PBEsol": 0}}, "with pure p spin": {"all_electron_a_in_HSE06_MHz": -310, "VASP's_error_percent": {"HSE06": 22, "r²SCAN": 31, "PBEsol": 5}}, "VASP's_error_in_b_in_HSE06_percent": -2}}}, "about_the_shells": "No symmetry was imposed on the runs. The approximate point group has those of the crystal's operations that keep the nearby atoms within 0.07 Å (0.2 Å in a flexible network, if its bonds match), and the main spins and their couplings within 15%, in HSE06 or on a mesh if one was run. Spins and tensors are averaged over it, since the supercell and its k-point often have less symmetry than the defect. Where they split like nuclei by more than that, the group found is too low. A shell is the nuclei of one element that lie about as far from the defect's middle and whose principal values match within about 5% of the largest, by symmetry or by chance. Its values are their mean, and its place, neighbours and axis are those of one of them. Only the defect's own atoms, those with the most spin and the most strongly coupled are given, and none that lies nearly as close to the defect's image in the next cell. The values are for one frozen structure, whose spin can be gathered on fewer atoms than ESR finds. A real centre that hops or tunnels between like distortions shows their average, and one on another of the host's sites may differ.", "approximate_point_group": "C1", "shells": [{"nucleus": "³⁹K", "count": 1, "role": "the defect's own", "place_Å": "0.00 0.00 0.00", "from_the_nearest_atom_with_the_most_spin_Å": 2.35, "neighbours": "7 O at 2.29 to 2.99 Å", "spin_on_each_atom": {"HSE06": 0.025, "DD-PBE0": 0.025, "r²SCAN": 0.025, "PBEsol": 0.027}, "spin_in_its_sphere_in_HSE06": {"s": 0.001, "p": 0.017, "d": 0.002}, "isotropic_a_MHz": {"HSE06": 8.98, "DD-PBE0": 9.4, "r²SCAN": 6.14, "PBEsol": 1.27}, "axial_b_MHz": {"HSE06": 4.86, "DD-PBE0": 4.84, "r²SCAN": 5.2, "PBEsol": 5.73}, "principal_values_in_HSE06_MHz": [18.7, 4.13, 4.1], "axis_of_b_in_HSE06": "-0.18 0.85 0.50", "quadrupole_coupling_eQVzz/h_MHz": {"HSE06": 7.66, "DD-PBE0": 7.7, "r²SCAN": 7.07, "PBEsol": 6.37}, "η_in_HSE06": 0.54}, {"nucleus": "¹⁷O", "count": 1, "role": "the one with the most spin in HSE06", "place_Å": "0.66 -1.94 -1.15", "neighbours": "2 Ga at 1.91 to 2.08 Å and 1 K at 2.35 Å", "spin_on_each_atom": {"HSE06": 0.832, "DD-PBE0": 0.842, "r²SCAN": 0.746, "PBEsol": 0.575}, "spin_in_its_sphere_in_HSE06": {"s": 0.014, "p": 0.677}, "isotropic_a_MHz": {"HSE06": -62.3, "DD-PBE0": -63.2, "r²SCAN": -104, "PBEsol": -33.6}, "core's_part_of_a_in_HSE06_MHz": 108, "axial_b_MHz": {"HSE06": -126, "DD-PBE0": -127, "r²SCAN": -114, "PBEsol": -85.4}, "principal_values_in_HSE06_MHz": [-314, 64.6, 62.2], "axis_of_b_in_HSE06": "-0.56 0.73 0.39", "quadrupole_coupling_eQVzz/h_MHz": {"HSE06": -13.1, "DD-PBE0": -13.3, "r²SCAN": -11.1, "PBEsol": -7.11}, "η_in_HSE06": 0.58}, {"nucleus": "¹⁷O", "count": 1, "place_Å": "2.72 -2.99 -2.08", "from_the_nearest_atom_with_the_most_spin_Å": 2.5, "neighbours": "3 Ga at 1.85 to 1.97 Å", "spin_on_each_atom": {"HSE06": 0.119, "DD-PBE0": 0.112, "r²SCAN": 0.158, "PBEsol": 0.178}, "spin_in_its_sphere_in_HSE06": {"s": 0.005, "p": 0.107}, "isotropic_a_MHz": {"HSE06": -33.4, "DD-PBE0": -33.6, "r²SCAN": -40.2, "PBEsol": -25.5}, "core's_part_of_a_in_HSE06_MHz": 17.5, "axial_b_MHz": {"HSE06": -20.8, "DD-PBE0": -19.8, "r²SCAN": -26.4, "PBEsol": -28.0}, "principal_values_in_HSE06_MHz": [-75.1, -12.8, -12.5], "axis_of_b_in_HSE06": "0.93 -0.25 -0.26", "quadrupole_coupling_eQVzz/h_MHz": {"HSE06": 3.35, "DD-PBE0": 3.45, "r²SCAN": 2.73, "PBEsol": 2.56}, "η_in_HSE06": 0.61}, {"nucleus": "⁶⁹Ga", "count": 1, "place_Å": "-0.16 -1.52 -2.82", "from_the_nearest_atom_with_the_most_spin_Å": 1.91, "neighbours": "4 O at 1.81 to 1.91 Å", "spin_on_each_atom": {"HSE06": -0.004, "DD-PBE0": -0.004, "r²SCAN": -0.005, "PBEsol": -0.003}, "spin_in_its_sphere_in_HSE06": {"s": -0.004, "p": -0.009, "d": 0.005}, "isotropic_a_MHz": {"HSE06": -70.2, "DD-PBE0": -69.9, "r²SCAN": -73.1, "PBEsol": -62.2}, "axial_b_MHz": {"HSE06": 1.57, "DD-PBE0": 1.59, "r²SCAN": 1.58, "PBEsol": 1.48}, "principal_values_in_HSE06_MHz": [-73.2, -70.4, -67.1], "quadrupole_coupling_eQVzz/h_MHz": {"HSE06": 28.6, "DD-PBE0": 28.9, "r²SCAN": 25.4, "PBEsol": 21.3}, "η_in_HSE06": 0.39}, {"nucleus": "⁶⁹Ga", "count": 1, "place_Å": "-0.04 -3.12 0.42", "from_the_nearest_atom_with_the_most_spin_Å": 2.08, "neighbours": "6 O at 1.95 to 2.08 Å", "spin_on_each_atom": {"HSE06": -0.005, "DD-PBE0": -0.005, "r²SCAN": -0.005, "PBEsol": -0.003}, "spin_in_its_sphere_in_HSE06": {"s": -0.002, "p": -0.005}, "isotropic_a_MHz": {"HSE06": -33.1, "DD-PBE0": -32.7, "r²SCAN": -33.4, "PBEsol": -32.6}, "axial_b_MHz": {"HSE06": -0.38, "DD-PBE0": -0.39, "r²SCAN": -0.56, "PBEsol": -0.36}, "principal_values_in_HSE06_MHz": [-33.8, -33.0, -32.4], "axis_of_b_in_HSE06": "0.07 -0.59 0.81", "quadrupole_coupling_eQVzz/h_MHz": {"HSE06": -19.1, "DD-PBE0": -19.3, "r²SCAN": -17.8, "PBEsol": -16.4}, "η_in_HSE06": 0.86}, {"nucleus": "⁶⁹Ga", "count": 1, "place_Å": "3.22 -3.01 -0.30", "from_the_nearest_atom_with_the_most_spin_Å": 2.91, "neighbours": "4 O at 1.83 to 1.85 Å", "spin_on_each_atom": {"HSE06": -0.003, "DD-PBE0": -0.003, "r²SCAN": -0.003, "PBEsol": -0.002}, "spin_in_its_sphere_in_HSE06": {"s": -0.001, "p": -0.002}, "isotropic_a_MHz": {"HSE06": -13.5, "DD-PBE0": -12.9, "r²SCAN": -18.9, "PBEsol": -19.8}, "axial_b_MHz": {"HSE06": 0.43, "DD-PBE0": 0.43, "r²SCAN": 0.55, "PBEsol": 0.52}, "principal_values_in_HSE06_MHz": [-14.3, -13.5, -12.6], "quadrupole_coupling_eQVzz/h_MHz": {"HSE06": 13.5, "DD-PBE0": 13.5, "r²SCAN": 13.5, "PBEsol": 13.8}, "η_in_HSE06": 0.66}, {"nucleus": "⁶⁹Ga", "count": 1, "place_Å": "3.08 -4.52 -3.26", "from_the_nearest_atom_with_the_most_spin_Å": 4.13, "neighbours": "6 O at 1.94 to 2.08 Å", "spin_on_each_atom": {"HSE06": 0.001, "DD-PBE0": 0.001, "r²SCAN": 0.001, "PBEsol": 0.001}, "spin_in_its_sphere_in_HSE06": {"s": -0.001, "d": 0.001}, "isotropic_a_MHz": {"HSE06": -11.4, "DD-PBE0": -10.8, "r²SCAN": -16.5, "PBEsol": -13.3}, "axial_b_MHz": {"HSE06": 1.06, "DD-PBE0": 1.01, "r²SCAN": 1.22, "PBEsol": 1.35}, "principal_values_in_HSE06_MHz": [-12.6, -12.3, -9.27], "axis_of_b_in_HSE06": "-0.07 0.80 0.59", "quadrupole_coupling_eQVzz/h_MHz": {"HSE06": 11.0, "DD-PBE0": 11.0, "r²SCAN": 10.7, "PBEsol": 10.6}, "η_in_HSE06": 0.34}, {"nucleus": "⁶⁹Ga", "count": 1, "place_Å": "3.10 -1.46 -3.24", "from_the_nearest_atom_with_the_most_spin_Å": 3.26, "neighbours": "6 O at 1.93 to 2.08 Å", "spin_on_each_atom": {"HSE06": -0.001, "DD-PBE0": -0.001, "r²SCAN": -0.002, "PBEsol": -0.001}, "spin_in_its_sphere_in_HSE06": {"s": -0.001, "p": -0.001}, "isotropic_a_MHz": {"HSE06": -12.1, "DD-PBE0": -11.6, "r²SCAN": -17.1, "PBEsol": -16.8}, "axial_b_MHz": {"HSE06": 0.38, "DD-PBE0": 0.39, "r²SCAN": 0.38, "PBEsol": 0.29}, "principal_values_in_HSE06_MHz": [-12.5, -12.4, -11.3], "axis_of_b_in_HSE06": "0.84 -0.01 -0.54", "quadrupole_coupling_eQVzz/h_MHz": {"HSE06": 9.86, "DD-PBE0": 9.88, "r²SCAN": 9.65, "PBEsol": 9.74}, "η_in_HSE06": 0.14}], "agreement_between_methods": {"about": "Each is against HSE06. The overlap is 1 − Σ|s − s′|/Σ(|s| + |s′|) over all atoms, and is 1 where their spins are the same. The counts and the mean are over the shells above that have a principal value of 5 MHz or more in HSE06, and the mean is of the changes' sizes, in the principal value whose axis lies nearest to that of HSE06's largest. DD-PBE0 has nearly HSE06's share of exact exchange in this host, so their agreement is little test.", "DD-PBE0": {"overlap_of_the_atoms'_spins": 0.99, "shells_with_the_same_sign_of_a": "8 of 8", "same_strongest_shell": true, "mean_change_in_the_largest_principal_value_percent": 3}, "r²SCAN": {"overlap_of_the_atoms'_spins": 0.91, "shells_with_the_same_sign_of_a": "8 of 8", "same_strongest_shell": true, "mean_change_in_the_largest_principal_value_percent": 21}, "PBEsol": {"overlap_of_the_atoms'_spins": 0.75, "shells_with_the_same_sign_of_a": "8 of 8", "same_strongest_shell": true, "mean_change_in_the_largest_principal_value_percent": 23}}, "host_crystal": {"space_group": "C2/m", "primitive_cell_Å": ["0.0000 3.0398 0.0000", "-1.3888 0.0000 5.6410", "6.1283 -1.5199 0.0022"], "supercell_matrix": [[-2, -2, -1], [-4, 1, 0], [1, -1, -2]], "nearest_image_Å": 12.6}, "run_times": ["a rough start in PBEsol or PBEsol+U, an HSE06 relaxation, and the couplings in HSE06 and then in the three other methods, in VASP (170 atoms): 7,964 s on 32 vCPUs (Intel Xeon)."]}